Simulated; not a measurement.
{"formula": "CsGdCdSe3", "space_group": "Cmcm", "property": "phonon spectrum", "method": {"name": "harmonic phonons by finite displacements in r²SCAN+rVV10", "program": "The DFT code for the forces and phonopy 4.13 for the interpolation, with our own scripts for the force constants and sums", "known_error": "In our tests of r²SCAN on magnetic insulators, mostly with a U, the highest optical frequency at Γ, without any longitudinal shift, was typically 1% from the measured one and at worst 35% (17 crystals), and the entropy, which lacks the spins' part, up to 22% too low (4)."}, "notes": ["The force constants are from frozen waves at 8 distinct wavevectors, on a superlattice that is at least 8 Å across.", "Its magnetic state has less symmetry than its space group, as has any distortion that comes with it, which can split modes, and where it makes two kinds of one named point, the softer is listed.", "The LO–TO splitting is from Born charges and ε∞ found by perturbation theory with PBEsol, on the crystal as relaxed in PBEsol, so the longitudinal modes and the highest frequency are less sure than the rest.", "The optical frequencies at Γ are without the shift of the longitudinal modes.", "On a superlattice under 10 Å across the displacements may be off by 5% or more, since it has few of the long waves on which they rest.", "The sums over the modes are given whether or not the crystal survives to each temperature, and leave out anharmonicity, thermal expansion and the spins' part.", "An instability between the calculated wavevectors could be missed, as could a weak one to a uniform strain.", "The Debye temperature is that of a Debye spectrum with the same mean frequency, and can lie far from the usual one, which rests on the sound waves.", "The dispersion's lines are in the reciprocal axes of the conventional cell, and run from Γ up to the wave that doubles the primitive cell. A point with * is interpolated, which is least sure for the lowest branches, and can make a real mode imaginary. At ζ = 0 the longitudinal modes have their shift for that direction. On a superlattice under 10 Å across, a low mode with * can be off by half or more, as one was in our test of HfVGe. The moments make some equivalent directions unlike. Each line is only one of those, and its indices don't say which.", "Wavevectors q are in the reciprocal axes of the conventional cell. After ≡ comes the shortest equivalent one.", "The remaining notes are on the crystal's structure and ground state.", "The gap in r²SCAN+rVV10 is typically 20 to 30% too narrow, by our tests.", "r²SCAN+rVV10 can choose the wrong magnetic order, or give one to a crystal that really has none."], "structure": {"cell": {"a": 4.281, "b": 15.797, "c": 11.156}, "sites": [["Cs", "4c", 0, 0.2571, 0.25], ["Gd", "4a", 0, 0, 0], ["Cd", "4c", 0, 0.5423, 0.25], ["Se", "4c", 0, 0.9403, 0.25], ["Se", "8f", 0, 0.3782, 0.5463]], "relaxed_in": "r²SCAN+rVV10", "starting_structure": "a measured one from the Crystallography Open Database"}, "values": {"has_imaginary_modes": false, "highest_frequency_cm-1": 216, "optical_frequencies_at_gamma_cm-1": [36, 42, 43, 48, 51, 54, 54, 62, 67, 72, 74, 75, 78, 93, 105, 114, 116, 116, 116, 130, 131, 143, 145, 157, 162, 164, 165, 166, 167, 181, 198, 209, 209], "highest_longitudinal_frequency_at_gamma_cm-1": 216, "frequencies_at_zone_boundary_cm-1": {"q = (1, 0, 0) ≡ (0, 1, 0)": [20, 26, 30, 38, 39, 47, 47, 51, 53, 56, 59, 63, 69, 73, 74, 75, 93, 108, 114, 115, 116, 116, 130, 130, 145, 147, 157, 165, 165, 166, 166, 167, 180, 205, 208, 213], "q = (0, 0, 1/2)": [21, 21, 28, 28, 41, 41, 53, 53, 58, 58, 61, 61, 70, 70, 76, 76, 96, 96, 115, 115, 116, 116, 134, 134, 153, 153, 164, 164, 165, 165, 173, 173, 187, 187, 215, 215], "q = (1, 0, 1/2) ≡ (0, 1, 1/2)": [29, 29, 38, 38, 47, 47, 48, 48, 55, 55, 61, 61, 69, 69, 69, 69, 98, 98, 115, 115, 116, 116, 134, 134, 151, 151, 165, 165, 165, 165, 168, 168, 188, 188, 214, 214], "q = (1/2, 1/2, 0)": [37, 38, 42, 50, 53, 57, 61, 62, 64, 64, 68, 73, 77, 81, 86, 100, 106, 108, 112, 120, 127, 127, 133, 134, 138, 148, 149, 164, 167, 172, 172, 176, 178, 184, 203, 210], "q = (1/2, 1/2, 1/2)": [38, 38, 47, 47, 56, 56, 62, 62, 67, 67, 68, 68, 77, 77, 96, 96, 106, 106, 115, 115, 128, 128, 131, 131, 142, 142, 160, 160, 172, 172, 175, 175, 177, 177, 207, 207]}, "dispersion_cm-1": {"(ζ, 0, 0)": {"ζ = 0": [0, 0, 0, 36, 42, 43, 48, 51, 54, 54, 62, 67, 72, 74, 75, 78, 93, 105, 114, 116, 116, 130, 131, 143, 145, 151, 157, 162, 164, 165, 167, 181, 186, 198, 209, 209], "ζ = 1/2*": [38, 38, 45, 49, 52, 57, 59, 61, 63, 68, 68, 73, 77, 81, 86, 101, 106, 108, 112, 120, 127, 127, 133, 134, 139, 148, 149, 164, 167, 172, 172, 176, 178, 184, 203, 210], "ζ = 1": [20, 26, 30, 38, 39, 47, 47, 51, 53, 56, 59, 63, 69, 73, 74, 75, 93, 108, 114, 115, 116, 116, 130, 130, 145, 147, 157, 165, 165, 166, 166, 167, 180, 205, 208, 213]}, "(0, ζ, 0)": {"ζ = 0": [0, 0, 0, 36, 42, 43, 48, 51, 54, 54, 64, 67, 72, 74, 75, 88, 93, 105, 114, 116, 116, 116, 130, 131, 143, 145, 160, 162, 165, 166, 167, 168, 181, 206, 209, 209], "ζ = 1/2*": [13, 17, 25, 34, 43, 45, 46, 51, 51, 57, 62, 65, 72, 72, 74, 83, 93, 107, 114, 115, 116, 116, 130, 131, 144, 146, 159, 164, 165, 166, 167, 167, 180, 206, 207, 212], "ζ = 1": [20, 26, 30, 38, 39, 47, 47, 51, 53, 56, 59, 63, 69, 73, 74, 75, 93, 108, 114, 115, 116, 116, 130, 130, 145, 147, 157, 165, 165, 166, 166, 167, 180, 205, 208, 213]}, "(0, 0, ζ)": {"ζ = 0": [0, 0, 0, 36, 42, 43, 48, 51, 54, 57, 62, 67, 72, 74, 75, 78, 95, 105, 114, 116, 116, 116, 131, 143, 143, 157, 162, 164, 165, 166, 167, 173, 181, 198, 209, 216], "ζ = 1/4*": [10, 15, 26, 32, 39, 46, 47, 52, 54, 58, 62, 68, 70, 72, 75, 77, 95, 101, 114, 115, 116, 116, 132, 138, 148, 156, 163, 164, 165, 165, 170, 174, 182, 194, 212, 216], "ζ = 1/2": [21, 21, 28, 28, 41, 41, 53, 53, 58, 58, 61, 61, 70, 70, 76, 76, 96, 96, 115, 115, 116, 116, 134, 134, 153, 153, 164, 164, 165, 165, 173, 173, 187, 187, 215, 215]}}, "density_of_states": {"bin_width_cm-1": 20, "percent_of_modes": [0, 7, 16, 16, 7, 10, 12, 7, 16, 4, 6]}, "mean_frequency_cm-1": 110, "mean_frequency_by_element_cm-1": {"Cs": 54, "Gd": 98, "Cd": 109, "Se": 133}, "debye_temperature_of_the_mean_frequency_K": 211, "widest_gap_cm-1": 0, "zero_point_energy_meV_per_atom": 20.5, "vibrational_free_energy_meV_per_atom": {"50 K": 19, "100 K": 11, "200 K": -18, "298 K": -58, "600 K": -228, "1000 K": -512}, "vibrational_entropy_J_per_K_mol_atoms": {"50 K": 8.4, "100 K": 19.8, "200 K": 35.0, "298 K": 44.6, "600 K": 61.7, "1000 K": 74.4}, "isochoric_heat_capacity_J_per_K_mol_atoms": {"50 K": 12.5, "100 K": 19.9, "200 K": 23.4, "298 K": 24.2, "600 K": 24.8, "1000 K": 24.9}, "isochoric_specific_heat_at_298_K_J_per_g_K": 0.227, "mean_on_site_force_constant_N_per_m": {"Cs": 26, "Gd": 106, "Cd": 104, "Se": 92}, "rms_displacement_along_one_axis_at_298_K_Å": {"Cs": 0.157, "Gd": 0.105, "Cd": 0.121, "Se": 0.11}, "rms_displacement_along_one_axis_at_0_K_Å": {"Cs": 0.051, "Gd": 0.037, "Cd": 0.044, "Se": 0.045}, "rms_displacement_by_axis_at_298_K_Å": {"Cs": {"a": 0.143, "b": 0.132, "c": 0.189}, "Gd": {"a": 0.091, "b": 0.126, "c": 0.093}, "Cd": {"a": 0.113, "b": 0.143, "c": 0.104}, "Se": {"a": 0.106, "b": 0.118, "c": 0.107}}}, "ground_state": {"method": "r²SCAN+rVV10", "program": "dft", "energy_above_hull_meV_per_atom": 0, "magnetic_order": "antiferromagnetic"}, "notes_on_the_results": {"notes": ["The zone's boundary is listed only where a wave doubles the cell. The softest mode there has 43% of its kinetic energy on Se, 35% on Gd and 22% on Cd, and moves the atoms mostly along c.", "The spectrum has no gap wider than 6 cm⁻¹.", "The forces are those of its calculated antiferromagnetic order at 0 K."]}, "run_times": {"this_property": ["r²SCAN+rVV10 single point, 97 runs (spin-polarised): from 25 s (24 atoms, 24 k-points) to 1.7 min (48 atoms, 12 k-points) on 16 vCPUs, summing to 96 min.", "PBEsol single point (24 atoms, 12 k-points, spin-polarised): 27 s on 4 vCPUs (AMD EPYC).", "PBEsol single point (24 atoms, 60 k-points, spin-polarised): 24 s on 16 vCPUs (AMD EPYC).", "PBEsol relaxation (24 atoms, 12 k-points, spin-polarised, 5 steps): 17 s on 16 vCPUs (AMD EPYC).", "PBEsol single point with band energies, 2 runs (24 atoms, 60 k-points, spin-polarised): 42 s (bands at 30 k-points) and 58 s (bands at 51 k-points) on 16 vCPUs (AMD EPYC).", "PBEsol DFPT permittivity and Born charges with their ground state (24 atoms, 24 k-points, further k-points of its own for the field's response, spin-polarised): 4.4 min on 16 vCPUs (AMD EPYC).", "phonopy, phonon spectrum and thermal properties from given force constants (12 atoms): 2 s on 4 vCPUs (AMD EPYC).", "phonopy, phonon density of states from given force constants (12 atoms): 2 s on 4 vCPUs (AMD EPYC).", "phonopy, phonon dispersion from given force constants (12 atoms): 2 s on 4 vCPUs (AMD EPYC).", "Together these used 27 vCPU-hours."]}}